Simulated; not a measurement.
{"formula": "MgZrNiPt", "space_group": "F-43m", "property": "relaxed structure and formation energy", "method": {"name": "r²SCAN", "program": "dft", "known_error": "On magnetic metals in our tests, it missed measured formation enthalpies by 0.08 eV per atom and volumes by 2% on average. Its competing phases and elements may have used any of our builds. Put on one zero, their energies agreed within 0.13 meV per atom in nine of ten, but about one magnetic run in fifty ended in another state."}, "notes": ["A learned potential took the relaxation's first steps, and DFT finished it. No distortion of lower symmetry was looked for, except any that an order of spins or orbitals brings, so the crystal may be unstable against one.", "The values with spin–orbit coupling rest on a further run, with no atom moved and the spins started along c. All the others leave it out.", "The hull is built from a list of measured and predicted phases of these elements, in the same method. Most of those were relaxed by a learned potential and then loosely by DFT, which in a few left the potential's cell as it was.", "In our tests the cohesive energies of 22 transition metals missed by 0.4 eV per atom on average, and a compound carries its elements' errors in proportion.", "The states at the Fermi level are averaged over about 0.1 eV.", "Our list of phases has no other structure of this formula, so none was compared."], "caution": "Some of these results are doubtful; see the notes after them.", "structure": {"cell": {"a": 6.38}, "sites": [["Mg", "4a", 0, 0, 0], ["Zr", "4b", 0.5, 0.5, 0.5], ["Ni", "4c", 0.25, 0.25, 0.25], ["Pt", "4d", 0.75, 0.75, 0.75]], "relaxed_in": "r²SCAN", "before_relaxation": {"source": "a calculated one from the Alexandria database", "space_group": "F-43m", "cell": {"a": 6.429}, "sites": [["Mg", "4a", 0, 0, 0], ["Zr", "4b", 0.5, 0.5, 0.5], ["Ni", "4c", 0.25, 0.25, 0.25], ["Pt", "4d", 0.75, 0.75, 0.75]]}}, "values": {"formation_energy_eV_per_atom": -0.694, "energy_above_hull_meV_per_atom": 62, "cohesive_energy_eV_per_atom": 5.13, "band_gap_eV": 0.0, "states_at_fermi_level_per_eV_per_atom": 0.45, "unenhanced_sommerfeld_coefficient_mJ_per_K2_per_mol_of_atoms": 1.06, "density_g_per_cm3": 9.45, "volume_Å3_per_atom": 16.23, "magnetic_order": "antiferromagnetic", "kind_of_order_is_decided_in_this_method": true, "net_moment_μB_per_formula_unit": 0.0, "formation_energy_with_spin_orbit_eV_per_atom": -0.686, "band_gap_with_spin_orbit_eV": 0.0, "states_at_fermi_level_with_spin_orbit_per_eV_per_atom": 0.44, "dimensions_of_bonding": 3, "is_polar": false, "nearest_neighbours_Å": {"Mg–Ni": 2.76, "Mg–Pt": 2.76, "Zr–Ni": 2.76}, "neighbours": {"Mg": "4 Ni at 2.76 Å, 4 Pt at 2.76 Å and 6 Zr at 3.19 Å", "Zr": "4 Ni at 2.76 Å, 4 Pt at 2.76 Å and 6 Mg at 3.19 Å", "Ni": "4 Mg at 2.76 Å, 4 Zr at 2.76 Å and 6 Pt at 3.19 Å", "Pt": "4 Mg at 2.76 Å, 4 Zr at 2.76 Å and 6 Ni at 3.19 Å"}, "lowest_mixture_of_other_formulas": [{"formula": "Mg3Pt", "space_group": "P6_3cm", "share_of_atoms": 0.333, "formation_energy_eV_per_atom": -0.62, "structure_is_from": "the Materials Project"}, {"formula": "ZrNi3", "space_group": "P6_3/mmc", "share_of_atoms": 0.333, "formation_energy_eV_per_atom": -0.441, "structure_is_from": "the Materials Project"}, {"formula": "ZrPt", "space_group": "Cmcm", "share_of_atoms": 0.333, "formation_energy_eV_per_atom": -1.207, "structure_is_from": "the Materials Project"}], "energy_above_that_mixture_meV_per_atom": 62}, "notes_on_the_results": {"notes": ["The formation energy is relative to hcp Mg, ω-Zr (lower in r²SCAN than its usual form), ferromagnetic fcc Ni and fcc Pt.", "Only some starts reach its moments, and DFT often gives such a metal moments that the real one lacks, so this one's may not be real."]}, "run_times": {"relaxation_and_ground_state": ["The learned potential PET-OMat, first guess at the structure, which DFT may not use (4 atoms): 25 s on 4 vCPUs (AMD EPYC).", "r²SCAN single point, 8 runs: from 6 s (4 atoms, 8×8×8 k-mesh, light settings) to 26 s (8 atoms, 256 k-points, spin-polarised, light settings) on 4 vCPUs (Intel Xeon), summing to 99 s.", "r²SCAN single point (8 atoms, 1,728 k-points, spin-polarised): 35 s on 16 vCPUs (Intel Xeon).", "r²SCAN relaxation, 4 runs (4 atoms): from 10 s (8×8×8 k-mesh, spin-polarised, 2 steps) to 25 s (3,456 k-points, 4 steps) on 4 vCPUs (Intel Xeon), summing to 68 s.", "r²SCAN single point with band energies (8 atoms, 1,728 k-points, bands at 180 k-points, spin-polarised): 44 s on 16 vCPUs (Intel Xeon).", "r²SCAN single point with density of states (8 atoms, 196 k-points, 1,568-point k-mesh for the density of states, spin-polarised): 10 s on 16 vCPUs (AMD EPYC).", "r²SCAN+SOC single point with density of states (8 atoms, 196 k-points, 1,568-point k-mesh for the density of states): 35 s on 16 vCPUs (AMD EPYC).", "Together these used 46 vCPU-minutes."]}}